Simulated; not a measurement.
{"formula": "Pd12Pt5Au", "space_group": "C2/m", "property": "orbital make-up of the electronic states", "method": {"name": "r²SCAN, with Löwdin's projections of the states", "program": "our DFT code", "known_error": "In our tests on 61 crystals, our DFT code and VASP agreed within 0.05 eV on a centre and 1 point on a share nine times in ten, but another choice of orbitals often changes a share by 10 to 60% of itself, and typically moves a centre by 0.1 eV, or by 0.3 for an early metal's d and 0.7 for a metal's p."}, "notes": ["Our DFT code projects the states on free atoms' orbitals, made orthogonal by Löwdin's method, and our own script averages over energy, so counts and shares are approximate.", "A shell's centre is the mean energy of the middle 80% of its filled states, over all its element's atoms, and its marks are the means around their 10% and 90% points. Its count includes its share of the bonds, so a formally empty shell has one too.", "Energies are from the Fermi level, and states are counted down to −12 eV. A shell may have gaps between its marks, so its centre is a mean and needn't be a level. Weight in a distant band can pull a mark far out, and the centre too.", "Densities of states are of both spins, and are converged to about 5%, except beside narrow peaks and in dips. Those at the Fermi level are averaged over about 0.1 eV, so beside a steep edge they take in its tail.", "The rest of the states lies in shells that aren't named, such as most elements' outer s, or in no orbital, as between the atoms. Most metals' empty p shells aren't projected on, so their neighbours' counts and shares take in part of that weight.", "These states are calculated without spin–orbit coupling, which would split Au 5d and Pt 5d.", "The remaining notes are on the crystal's structure and ground state.", "The magnetic orders were compared without spin–orbit coupling, which is strong on Pt, and can change which is lowest."], "caution": "The crystal's structure or ground state is in some doubt; see the notes after the results.", "structure": {"cell": {"a": 14.413, "b": 8.322, "c": 4.821, "beta": 109.16}, "sites": [["Pd", "4g", 0, 0.3322, 0], ["Pd", "4h", 0, 0.1642, 0.5], ["Pd", "8j", 0.1663, 0.1665, 0.3338], ["Pd", "8j", 0.1676, 0.3333, 0.8325], ["Pt", "2a", 0, 0, 0], ["Pt", "4i", 0.1658, 0, 0.8351], ["Pt", "4i", 0.3313, 0, 0.6713], ["Au", "2d", 0, 0.5, 0.5]], "relaxed_in": "r²SCAN", "starting_structure": "a calculated one from the Alexandria database"}, "values": {"filled_shells": {"Pd 4d": {"electrons_per_atom": 9.2, "centre_eV": -2.66, "lower_mark_eV": -5.0, "upper_mark_eV": -0.6}, "Pt 5d": {"electrons_per_atom": 8.9, "centre_eV": -3.0, "lower_mark_eV": -5.2, "upper_mark_eV": -0.5}, "Au 5d": {"electrons_per_atom": 9.7, "centre_eV": -4.17, "lower_mark_eV": -5.6, "upper_mark_eV": -1.3}}, "states_at_the_fermi_level_per_eV_per_atom": 1.32, "mean_states_per_eV_per_atom_in_ranges_from_the_fermi_level": {"−1.5 to 0 eV": 1.63, "−0.3 to 0 eV": 1.62, "0 to 0.3 eV": 1.09, "0 to 1.5 eV": 0.48}, "shares_at_the_fermi_level_percent": {"Pd 4d": 62, "Pt 5d": 31, "Au 5d": 2, "the rest": 5}, "states_at_the_fermi_level_per_eV_per_atom_of_its_element": {"Pd 4d": 1.23, "Pt 5d": 1.47, "Au 5d": 0.39}}, "ground_state": {"method": "r²SCAN", "program": "our DFT code", "energy_above_hull_meV_per_atom": 16, "magnetic_order": "ferromagnetic"}, "notes_on_the_results": {"notes": ["Within 1.5 eV of the Fermi level the density of states, per eV and atom and averaged over about 0.1 eV, is highest (1.96) at −0.40 eV. Within 1.5 eV of the Fermi level it is lowest (0.24) at +0.90 eV.", "The remaining notes are on the crystal's structure and ground state.", "DFT often gives a metal weak moments that the real one lacks, so this one's may not be real.", "Spin–orbit coupling takes the ground state's density of states at the Fermi level from 1.32 to 1.63 per eV per atom. So large a change may come from a sharp peak, and is then unreliable.", "Spin–orbit coupling takes the ground state's largest spin moment from 0.46 to 0.13 μB."]}, "run_times": {"this_property": ["Our DFT code, r²SCAN single point with density of states (18 atoms, 200 k-points, 1,500-point k-mesh for the density of states, spin-polarised): 7.4 min on 16 vCPUs (Intel Xeon)."]}}